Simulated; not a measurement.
{"formula": "Pb5(PO4)3I", "space_group": "P6_3/m", "property": "band gap", "method": {"name": "HSE06, without phonons or spin–orbit coupling, but for the values that name the coupling", "program": "dft", "known_error": "In our tests on ten halides of Tl or Pb, HSE06 without spin–orbit coupling missed the measured gap by 0.3 eV on average, either way."}, "notes": ["The change that spin–orbit coupling makes to the gap is from HSE06 made self-consistent with it.", "HSE06's band edges weren't searched for again with the coupling, so its gap with that may really be narrower.", "In our tests on five halides of Tl or Pb, HSE06's gap with the coupling was 0.4 to 1.0 eV narrower than the measured one."], "caution": "The crystal's structure or ground state is in some doubt; see the notes after the results.", "structure": {"cell": {"a": 10.301, "c": 7.357}, "sites": [["Pb", "4f", "1/3", "2/3", 0.0069], ["Pb", "6h", 0.2766, 0.0157, 0.25], ["P", "6h", 0.4186, 0.3746, 0.25], ["O", "6h", 0.1236, 0.6345, 0.25], ["O", "6h", 0.5411, 0.1367, 0.25], ["O", "12i", 0.0967, 0.3692, 0.5801], ["I", "2b", 0, 0, 0]], "relaxed_in": "r²SCAN", "starting_structure": "a calculated one from the Materials Project"}, "values": {"band_gap_eV": 3.17, "gap_type": "direct", "valence_top_at": "Γ", "conduction_bottom_at": "Γ", "least_direct_gap_eV": 3.17, "band_gap_with_spin_orbit_eV": 2.65, "least_direct_gap_with_spin_orbit_eV": 2.65}, "ground_state": {"method": "r²SCAN", "program": "dft", "energy_above_hull_meV_per_atom": 19, "band_gap_eV": 2.65, "band_gap_with_spin_orbit_eV": 2.16, "magnetic_order": "none"}, "notes_on_the_results": {"notes": ["The remaining notes are on the crystal's structure and ground state.", "The ground state's band edges weren't searched for again with spin–orbit coupling, so its gap with that may be too wide."]}, "run_times": {"this_property": ["HSE06 single point with band energies (42 atoms, 3×3×3 k-mesh, bands at 1 k-point): 43 s on 32 vCPUs (AMD EPYC).", "HSE06 single point (42 atoms, 12 k-points): 30 s on 16 vCPUs (AMD EPYC).", "HSE06+SOC single point (42 atoms, 12 k-points): 2.7 min on 32 vCPUs (AMD EPYC).", "Together these used 1.9 vCPU-hours."]}}